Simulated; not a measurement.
{"formula": "Sr2IrO4", "space_group": "I4/mmm", "property": "magnetic ordering temperature, exchange couplings and magnons", "method": {"name": "r²SCAN linear response, with a classical Monte Carlo", "program": "The DFT code and UppASD 6.0.2"}, "notes": ["These values belong to the calculated collinear order, which may well not be the real one, and another order would have others.", "The spins are turned slightly, with all the electrons free to relax, and the energy is mapped on E = −Σ J e·e over pairs of unit vectors, so a positive J favours parallel spins.", "The model leaves out anisotropy, which can hold a collinear order against a small gain.", "The Curie–Weiss temperature is much rougher than an ordering temperature, and can have the wrong sign where couplings compete.", "A coupling's neighbours are the number of such pairs that an atom of its first site has, on average.", "An element's sites are numbered as they come in the structure.", "The values leave out spin–orbit coupling.", "The remaining notes are on the crystal's structure and ground state.", "A real form can lie above another if it is made at high pressure or temperature. DFT can also misrank two forms, as r²SCAN puts rutile above anatase, and hcp Co above bcc.", "Without a U, r²SCAN can turn an insulating oxide or halide with moments into a metal.", "The magnetic orders were compared without spin–orbit coupling, which is strong on Ir, and can change which is lowest.", "r²SCAN can give a metal moments that are too large, or that the real one lacks, and can choose the wrong order."], "caution": "Some of these results are doubtful; see the notes after them.", "values": {"curie_temperature_K": null, "mean_field_temperature_K": null, "curie_weiss_temperature_K": 384, "model_keeps_the_order": false, "magnon_bandwidth_meV": null, "mean_spins_with_what_they_induce_μB": {"Ir": 0.92}, "chief_couplings": [{"pair": "Ir–Ir", "distance_Å": 3.91, "neighbours": 4, "J_meV": 44.4}, {"pair": "Ir–Ir", "distance_Å": 5.53, "neighbours": 4, "J_meV": -24.3}, {"pair": "Ir–Ir", "distance_Å": 7.82, "neighbours": 4, "J_meV": 3.7}, {"pair": "Ir–Ir", "distance_Å": 8.85, "neighbours": 16, "J_meV": -0.04}, {"pair": "Ir–Ir", "distance_Å": 11.06, "neighbours": 4, "J_meV": 3.0}]}, "measured": ["Measured on Sr2IrO4 (I41/acd): Curie-Weiss temperature 236 K (single crystal, magnetization).", "Measured on Sr2IrO4 (I41/acd): Curie-Weiss temperature 236 K (temperature-independent susceptibility subtracted)."], "structure": {"cell": {"a": 3.911, "c": 12.667}, "sites": [["Sr", "4e", 0, 0, 0.3538], ["Ir", "2a", 0, 0, 0], ["O", "4c", 0, 0.5, 0], ["O", "4e", 0, 0, 0.1626]], "relaxed_in": "r²SCAN", "starting_structure": "a calculated one from the Materials Project"}, "ground_state": {"method": "r²SCAN", "program": "dft", "energy_above_hull_meV_per_atom": 26, "magnetic_order": "ferromagnetic", "kind_of_order_is_decided_in_this_method": false}, "notes_on_the_results": {"notes": ["An oxide or a halide without a gap is often a false metal, whose couplings can be far from the real crystal's.", "In this calculation it is a metal. The moment on O1 (0.15 μB) counts as induced, and not as a spin. Induced moments are by Hirshfeld's partitioning.", "All of one atom's couplings add up to: Ir +99.4 meV. The model fades them out between 12 and 24 Å, and each sum is of the faded ones, though the chief couplings are given whole.", "Cooled in UppASD, the model ends in a spiral or canted state, 3.1 meV per spin below this order. That gain is 5.9% of the cooled state's energy. In that state the Ir–Ir pairs at 3.91 Å that are parallel in this order have a mean cosine of 0.00, and the Ir–Ir pairs at 5.53 Å that are parallel in this order have a mean cosine of −1.00.", "In a classical Monte Carlo (UppASD) the cooled state orders at 123 K, against 408 K in mean field. Since that state isn't the collinear order that was calculated, neither of its temperatures is given as a value. Couplings from small turns may not hold so far from the calculated order, so they suggest only that turning some spins would lower it. In one direction its order has next to no stiffness, since its layers or chains are hardly coupled or since couplings cancel, and a lone layer or chain of such spins never quite orders. So the Monte Carlo's figure is only an estimate: the temperature at which the order spreads across the finite sample that was simulated, or across one of its layers. Whether and where the real crystal orders would depend on its anisotropy and on quantum fluctuations, which are left out.", "The response is on a k-mesh of 1,125 points, with a smearing of 0.1 eV.", "A metal's distant couplings converge slowly. In our test on 142 metals of up to 16 atoms, by the force theorem, a k-mesh 1.5 times as fine, with the couplings faded out by 36 Å, changed the mean-field temperature by a median 1%. It changed those stiffnesses and magnon speeds that we would give as values by a median 3%, and one in ten by over 14%, and it reversed the order's stability against small turns in 9 of the metals.", "The remaining notes are on the crystal's structure and ground state.", "The gap with spin–orbit coupling isn't given, since it didn't pass our checks.", "Another structure of this formula, a measured one (COD 1521812) in space group I4_1/acd, lies 19 meV per atom below the crystal.", "The magnetic order is undecided, since the lowest states are too close to rank with confidence."]}, "run_times": {"this_property": ["r²SCAN single point (7 atoms, 147 k-points, spin-polarised, light settings): 5 s on 4 vCPUs (AMD EPYC).", "r²SCAN single point with exchange couplings (7 atoms, 1,125 k-points, spin-polarised): 8.1 min on 4 vCPUs (Intel Xeon).", "UppASD, classical Heisenberg Monte Carlo temperature scan with the model's ground state (1 spin and 305 couplings per cell, supercells of some thousands of spins): 9.3 min on 2 vCPUs (AMD EPYC).", "Together these used 51 vCPU-minutes."]}}